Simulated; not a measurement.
{"formula": "FeSe2", "space_group": "Pa-3", "property": "point defect", "of": {"defect": "P on Se's site"}, "method": {"name": "r²SCAN supercell at one k-point, searched from several starting structures in PBEsol, corrected for its size, and set against HSE06's band edges", "program": "VASP 6.6.1, with our DFT code for the band edges and the permittivity, and pydefect 0.10.1 for the correction", "known_error": "Twenty-four acceptors' levels were 0.26 eV from measured ones on average, and mostly too deep; formation energies were 0.5 eV off for Schottky and Frenkel pairs, nearly all in halides, and a like calculation of neutral oxygen vacancies was 0.8 eV off."}, "notes": ["Charges from +1 to −1 were calculated, in a supercell of 48 atoms whose images lie 10.0 Å apart. There, at one mean-value k-point, away from Γ, VASP relaxed eight defect structures with PBEsol, and then, with r²SCAN, the best at each charge that the defect held. A relaxation stops, often at its first step in the second functional, once it is predicted to gain under 4 meV more in the first or 8 meV in the second, and that gain is counted. One that runs out of steps may have up to 50 meV left. The size correction (after Kumagai and Oba) uses a static permittivity of 21, from our DFT code's perturbation theory with r²SCAN. That functional gives this crystal a direct gap of only 0.47 eV, so the permittivity is a rough one, from a coarse k-mesh that avoids the points of high symmetry.", "The remaining notes are on the crystal's structure and ground state.", "A real form can lie above another if it is made at high pressure or temperature. DFT can also misrank two forms, as r²SCAN puts rutile above anatase, and hcp Co above bcc."], "caution": "Some of these results are doubtful; see the notes after them.", "values": {"host_band_gap_eV": 1.58, "stable_charges": [0, -1], "transition_levels": [{"charges": "0/-1", "above_valence_band_eV": 1.49, "below_conduction_band_eV": 0.09}], "formation_energy_with_fermi_level_at_valence_band_top_eV": {"0": 0.64, "-1": 2.13}, "formation_energy_with_fermi_level_in_mid_gap_eV": 0.64, "growth_for_these_energies": {"favours_the_defect": "most", "chemical_potentials_from_elements_at_0_K_eV": {"P": -0.34, "Se": 0.0}, "in_equilibrium_with": ["the phases into which the crystal would decompose, in its place", "elemental Se", "solid Fe₄Se₅ from our own calculations", "solid FePSe₃"]}, "unpaired_electrons": {"0": 1, "-1": 0}}, "structure": {"cell": {"a": 5.771}, "sites": [["Fe", "4a", 0, 0, 0], ["Se", "8c", 0.3775, 0.3775, 0.3775]], "relaxed_in": "r²SCAN", "starting_structure": "a calculated one from the Materials Project"}, "ground_state": {"method": "r²SCAN", "program": "our DFT code", "energy_above_hull_meV_per_atom": 52, "magnetic_order": "none"}, "notes_on_the_results": {"notes": ["Aligned by the mean electrostatic potential, HSE06's valence-band top lies 0.89 eV below r²SCAN's, and its conduction-band bottom 0.22 eV above r²SCAN's, whose gap is 0.47 eV with the supercell's settings. Unless it is said below, a deep level stays put while those edges move, so its depth changes by that edge's shift.", "At a charge of −1, it has 1 Se at 2.34 Å and 3 Fe at 2.35 Å, where Se had 3 Fe at 2.40 Å and 1 Se at 2.45 Å. At a charge of 0, with one unpaired electron and 69% of the atoms' spin on one Fe, it has 3 Fe at 2.30 to 2.39 Å and 1 Se at 2.34 Å, where Se had 3 Fe at 2.40 Å and 1 Se at 2.45 Å.", "These energies put the crystal 52 meV per atom above its competing phases of other formulas, so it is taken as level with them, which narrows the chemical potentials' range or fixes them.", "No growth is in equilibrium with so unstable a crystal. Its own atoms' chemical potentials are on average 0.05 eV higher than those that are used, and one element's may be many times that, which would shift the formation energies, but not the levels.", "The level (0/−1) lies inside r²SCAN's own conduction band, and would leave the gap if it moved with that edge to HSE06's. The level (0/−1) lies so near the conduction-band bottom that the charge −1 may not be stable. Only the nearest neighbours are listed, so longer bonds may be left out. HSE06 may make the gap of a non-magnetic compound of Fe far too wide, as it does pyrite's by over 1 eV, so levels may lie nearer one edge or both than is given. The edges' error also passes into the formation energies of charged states, and of those with a shallow or localised carrier.", "The remaining notes are on the crystal's structure and ground state.", "Another structure of this formula, a measured one (COD 9017436) in space group Pnnm, lies 31 meV per atom below the crystal.", "In r²SCAN, a gap as narrow as this crystal's is often half the real one, or less."]}, "run_times": {"this_property": ["Our DFT code, r²SCAN single point (12 atoms, 54 k-points): 8 s on 4 vCPUs (Intel Xeon).", "Our DFT code, HSE06 single point with band energies (12 atoms, 5×5×5 k-mesh, bands at 1 k-point): 2.2 min on 16 vCPUs (Intel Xeon).", "Our DFT code, r²SCAN single point with band energies (12 atoms, 5×5×5 k-mesh, bands at 4 k-points): 4 s on 4 vCPUs (AMD EPYC).", "Our DFT code, r²SCAN DFPT permittivity and Born charges with their ground state (12 atoms, 54 k-points): 4.0 min on 4 vCPUs (AMD EPYC).", "Our DFT code, r²SCAN DFPT Γ-point phonons with their ground state (12 atoms, 54 k-points): 12 min on 16 vCPUs (Intel Xeon).", "pydefect, finite-size charge corrections, 7 runs: 2 s each on 4 vCPUs (AMD EPYC), summing to 14 s.", "Its runs, timed or not, include those on the perfect crystal, and any on an element, but not those behind its hull of competing phases."]}}